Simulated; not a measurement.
{"formula": "Tl2Ba2CaCu2O8", "space_group": "I4/mmm", "property": "sound speeds, the Debye temperature, and rough estimates of the thermal conductivity", "method": {"name": "Christoffel's equation for sound, starting from the crystal as relaxed in optB86b-vdW", "program": "VASP 6.6.1", "in_general": "The elastic constants, from strained cells in the ground state's own method, give the speeds and the Debye temperature. Cahill's model gives the conductivity of a glass, and Slack's formula a rough one for the crystal, with no scattering calculated and the anharmonicity guessed from Poisson's ratio. In our test on 51 measured crystals, with r²SCAN's elastic constants, Slack's was typically off by a factor of 2.6, either way. The ground state's own program gives the stresses. Our own scripts fit the elastic constants to them, and apply the published formulas."}, "structure": {"cell": {"a": 3.847, "c": 29.875}, "sites": [["Tl", "4e", 0, 0, 0.2883], ["Ba", "4e", 0, 0, 0.1172], ["Ca", "2a", 0, 0, 0], ["Cu", "4e", 0, 0, 0.4499], ["O", "4e", 0, 0, 0.2184], ["O", "4e", 0, 0, 0.3563], ["O", "8g", 0, 0.5, 0.0518]], "relaxed_in": "optB86b-vdW", "starting_structure": "a calculated one from the Materials Project"}, "values": {"longitudinal_sound_speed_of_a_polycrystal_in_km/s": null, "shear_sound_speed_of_a_polycrystal_in_km/s": null, "Debye_mean_of_the_sound_speeds_in_km/s": null, "highest_sound_speed_in_any_direction_in_km/s": null, "lowest_sound_speed_in_any_direction_in_km/s": null, "acoustic_impedance_of_a_polycrystal_in_MRayl": null, "Debye_temperature_from_the_elastic_constants_in_K": null, "least_lattice_thermal_conductivity_at_300_K_by_Cahill's_model_in_W/(m_K)": null, "lattice_thermal_conductivity_at_300_K_by_Slack's_formula_in_W/(m_K)": null}, "notes_on_the_results": {"notes": ["Sound, from the elastic constants by VASP's optB86b-vdW: not settled, since a strained cell's calculation failed."]}, "run_times": {"this_calculation": ["The learned potential PET-OMat, finite-difference Hessian to precondition DFT's relaxation, 2 runs (15 atoms): 15 s each on 4 vCPUs (AMD EPYC).", "VASP, optB86b-vdW relaxation in a fixed cell for the elastic constants (15 atoms, 15×15×15 k-mesh, 5 steps): 3.8 h on 32 vCPUs (AMD EPYC).", "VASP, optB86b-vdW relaxation in a fixed cell for the elastic constants, unfinished (15 atoms, 15×15×15 k-mesh): 5.0 h on 32 vCPUs (Intel Xeon).", "Together these used 282 vCPU-hours."]}}